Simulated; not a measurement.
{"formula": "Na2Mn2VSe4", "space_group": "C2/m", "property": "effective masses", "method": {"name": "r²SCAN without spin–orbit coupling or phonons, as the bare bands' conductivity masses, averaged over each edge's carriers at 300 K", "program": "The DFT code and BoltzTraP2 26.3.1"}, "notes": ["A carrier's mass is the harmonic mean over directions.", "The distance to the next band is the least at one k-point, among the states within 0.1 eV of the edge.", "The moments are held in their order, which a real crystal may have lost at 300 K. Another order, even of nearly the same energy, can halve or double a heavy mass.", "Values are capped at 50 mₑ. A heavier mass is only rough, and the interpolation's noise can make it far too light.", "The remaining notes are on the crystal's structure and ground state.", "r²SCAN can choose the wrong magnetic order, or give one to a crystal that really has none."], "caution": "Some of these results are doubtful; see the notes after them.", "values": {"electron_mass_mₑ": 4.5, "electron_masses_by_direction_mₑ": {"along a": 2.4, "along b": 4.3, "normal to the ab plane": 37}, "electron_density_of_states_mass_mₑ": 7.4, "effective_density_of_conduction_states_at_300_K_per_cm3": 5e+20, "distance_to_the_next_conduction_band_of_its_spin_eV": 0.03, "hole_mass_mₑ": 6.8, "hole_masses_by_direction_mₑ": {"along b": 2.6, "at 2° from c": 18, "at 2° from the normal to the bc plane": "over 50"}, "hole_density_of_states_mass_mₑ": 11, "effective_density_of_valence_states_at_300_K_per_cm3": 9.4e+20, "distance_to_the_next_valence_band_of_its_spin_eV": 0.08}, "structure": {"cell": {"a": 14.464, "b": 3.939, "c": 7.443, "beta": 112.09}, "sites": [["Na", "4i", 0.1253, 0, 0.5402], ["Mn", "4i", 0.329, 0, 0.0244], ["V", "2a", 0, 0, 0], ["Se", "4i", 0.2092, 0, 0.203], ["Se", "4i", 0.4999, 0, 0.7537]], "relaxed_in": "r²SCAN", "starting_structure": "a calculated one from the Alexandria database"}, "ground_state": {"method": "r²SCAN", "program": "dft", "energy_above_hull_meV_per_atom": 33, "magnetic_order": "antiferromagnetic"}, "notes_on_the_results": {"notes": ["Holes: 2.63 mₑ along b, 18.2 at 2° from c and over 210 at 2° from the normal to the bc plane, with a harmonic mean of 6.82. Their density-of-states mass, with all bands and valleys, is 11.2 mₑ. At the edge's own wavevector, the next band of its spin lies 0.37 eV lower. Among the states within 0.1 eV of the edge, that vertical distance falls to about 0.08 eV.", "The gap of these bands, 1.47 eV, is well under HSE06's, 2.60, but HSE06 can overstate the gaps of such compounds, so either may be the nearer.", "The magnetic cell is twice as large as the crystal's primitive cell. That folds the bands, so the next band can be the same one, brought from another wavevector.", "The remaining notes are on the crystal's structure and ground state.", "Without a U, the gap in r²SCAN of a compound with moments on an open d shell can be several times too narrow."], "on_the_method": {"known_error": "We have no test on magnets or on bands as narrow as its electrons' and holes', whose masses depend strongly on the functional, and whose real carriers often hop as small polarons."}}, "run_times": {"this_property": ["r²SCAN single point with band energies, 6 runs (18 atoms, 120 k-points, spin-polarised): from 8 s (bands at 1 k-point) to 2.5 min (bands at 287 k-points) on 16 vCPUs, summing to 8.0 min.", "BoltzTraP2, band interpolation and Boltzmann transport (18 atoms, 16 bands, 552 irreducible k-points): 10 s on 4 vCPUs (AMD EPYC).", "Together these used 2.1 vCPU-hours."]}}